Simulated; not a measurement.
{"material": "amorphous Si₀.₈In₀.₂O₁.₁₆N₀.₅ on GaN", "family": "amorphous insulators on GaN and silicon carbide", "design": {"channel": "GaN", "host": "Si", "guest": "In", "share": 0.2, "nitrogen": 0.3}, "what": "one cell of amorphous Si₀.₈In₀.₂O₁.₁₆N₀.₅", "formula": "In9N23O53Si37", "method": "Quenched from the melt with the learned potential PET-MAD, which also gave the vibrations, and relaxed with its cell in r²SCAN (our DFT code). The gap with vibrations is from one snapshot, so its difference from the gap at rest is noisy. A gap is at Γ. It passes over one filled level for every 20 anions, and up to as many empty ones that are spread over fewer than ten atoms. The optical permittivity is from r²SCAN in VASP.", "check_against_measurements": {"summary": "Barriers for holes were compared with 18 photoemission values from three groups, mostly of simple oxides on GaN. A change of insulator within one group's values was 0.63 eV off, against 1.03 eV for predicting no change, but among the metal oxides alone it was hardly better than predicting no change. Barriers for electrons failed the same check (1.6 eV off, no better than no change), and oxynitrides, the interface's own dipole and the other properties are unchecked.", "properties": {"barrier for holes": {"bar": "missed, with an error in a change of 0.63 eV, where 0.5 was allowed and predicting no change gives 1.03", "least_change_taken_as_resolved": "0.65 eV"}}, "failed": {"barrier for electrons": "an error in a change of 1.63 eV, against a bar of 0.50 and 1.60 for predicting no change"}}, "known_limit": "Against 12 measured cases on GaN and SiC, ten of this method's conduction edges were within about 0.8 eV, as often high as low. MgO's was about 3 eV too low, and that of an oxide of Al and Ti 1.5 eV too high. So a change in the barrier for electrons between insulators was no better than predicting none.", "caveats": ["By our own rule, a cell is partly crystallised if its cations' strongest Bragg peak is over half a perfect crystal's. Glassy ones have 0.15 to 0.4 of it, and some lie between.", "The hybrid's gaps of these glasses can miss those of real films by about 2 eV either way. Silica's is 9.9 eV against a measured 8.9 (Afanas'ev and Stesmans, 2000), and MgO's barriers on GaN are 2.3 eV for holes and 0.1 for electrons, against a measured 1.2 and 2.8 (Supardan and colleagues, 2019)."], "quench_ps": 13.8, "partly_crystallised": false, "density_g_cm3": 2.896, "optical_permittivity_zz": 2.644, "gap_ev": {"r2scan": 1.97, "hse06": 2.952, "dielectric_dependent_pbe0": 4.847, "dielectric_dependent_pbe0_with_vibrations": 5.862}, "cations": {"In": {"anions_around": 3.667, "median_bond_angstrom": 2.083}, "Si": {"anions_around": 4.0, "median_bond_angstrom": 1.657}}, "largest_force_left_ev_angstrom": 0.028, "structure_from_learned_potential": {"lattice_angstrom": [[12.209, 0.0, 0.0], [0.0, 12.209, 0.0], [0.0, 0.0, 12.209]], "sites_fractional": [["In", 0.282, 0.3027, 0.3429], ["Si", 0.1108, 0.5058, 0.3922], ["O", 0.9872, 0.9811, 0.4227], ["In", 0.2945, 0.8117, 0.398], ["N", 0.8969, 0.266, 0.9266], ["N", 0.2642, 0.9483, 0.7902], ["N", 0.8519, 0.8022, 0.9688], ["Si", 0.0476, 0.4456, 0.6913], ["Si", 0.9416, 0.9668, 0.7199], ["N", 0.137, 0.2056, 0.9047], ["Si", 0.3214, 0.5475, 0.2619], ["N", 0.1344, 0.2182, 0.2976], ["In", 0.2686, 0.9914, 0.0843], ["N", 0.6145, 0.3739, 0.167], ["N", 0.6555, 0.9279, 0.3253], ["N", 0.7798, 0.2224, 0.1179], ["Si", 0.0176, 0.6462, 0.2025], ["Si", 0.8122, 0.4322, 0.6893], ["N", 0.3971, 0.0269, 0.9743], ["Si", 0.0306, 0.2937, 0.8866], ["O", 0.6998, 0.4502, 0.6171], ["O", 0.1595, 0.8941, 0.9775], ["O", 0.0076, 0.0078, 0.8309], ["O", 0.6212, 0.0212, 0.9492], ["O", 0.9989, 0.2306, 0.1234], ["Si", 0.0276, 0.8815, 0.5049], ["O", 0.3265, 0.3388, 0.9358], ["O", 0.0257, 0.5908, 0.9524], ["In", 0.1647, 0.0805, 0.798], ["O", 0.1276, 0.0619, 0.1312], ["O", 0.2717, 0.7194, 0.0629], ["In", 0.3924, 0.3454, 0.7884], ["Si", 0.208, 0.2998, 0.9805], ["O", 0.5525, 0.1881, 0.0569], ["O", 0.524, 0.0005, 0.1516], ["Si", 0.6046, 0.9082, 0.8757], ["O", 0.1402, 0.7401, 0.8381], ["N", 0.7085, 0.6209, 0.0058], ["Si", 0.7787, 0.1166, 0.2078], ["Si", 0.0217, 0.4835, 0.0368], ["O", 0.2504, 0.5722, 0.9163], ["O", 0.5024, 0.9465, 0.7922], ["O", 0.927, 0.4665, 0.6317], ["Si", 0.5727, 0.0268, 0.2711], ["O", 0.7915, 0.6754, 0.798], ["Si", 0.4677, 0.0029, 0.4831], ["O", 0.4097, 0.8873, 0.4874], ["Si", 0.4478, 0.232, 0.5503], ["O", 0.7132, 0.8878, 0.8016], ["O", 0.2695, 0.8817, 0.2141], ["N", 0.3485, 0.2889, 0.6365], ["N", 0.0373, 0.6156, 0.3357], ["O", 0.0389, 0.3926, 0.4089], ["Si", 0.9096, 0.0859, 0.416], ["O", 0.4533, 0.51, 0.2749], ["In", 0.5376, 0.3548, 0.3121], ["O", 0.4736, 0.047, 0.3555], ["O", 0.1855, 0.2552, 0.4849], ["O", 0.0693, 0.5349, 0.148], ["Si", 0.8242, 0.7527, 0.4336], ["In", 0.9949, 0.8865, 0.9586], ["Si", 0.7561, 0.8785, 0.2379], ["O", 0.768, 0.6434, 0.4048], ["Si", 0.7289, 0.5804, 0.8675], ["N", 0.5711, 0.8063, 0.953], ["Si", 0.7975, 0.715, 0.0689], ["Si", 0.326, 0.6035, 0.0252], ["O", 0.7874, 0.9895, 0.1643], ["O", 0.1534, 0.3959, 0.6308], ["O", 0.1466, 0.1768, 0.6679], ["O", 0.6838, 0.3243, 0.955], ["N", 0.7979, 0.4655, 0.8274], ["O", 0.5994, 0.5986, 0.837], ["O", 0.9115, 0.8434, 0.7614], ["N", 0.1402, 0.8086, 0.464], ["O", 0.8486, 0.8346, 0.3205], ["N", 0.2365, 0.4693, 0.3397], ["O", 0.7863, 0.0595, 0.4723], ["N", 0.9486, 0.7629, 0.5012], ["O", 0.7201, 0.7843, 0.1532], ["O", 0.3517, 0.8115, 0.8967], ["Si", 0.5684, 0.6749, 0.946], ["N", 0.7587, 0.292, 0.7293], ["Si", 0.2237, 0.8385, 0.8699], ["Si", 0.7848, 0.3289, 0.8673], ["Si", 0.0596, 0.6906, 0.4544], ["O", 0.6554, 0.1338, 0.2633], ["O", 0.4128, 0.1015, 0.5507], ["Si", 0.8947, 0.2858, 0.0667], ["Si", 0.6532, 0.2748, 0.0765], ["O", 0.5975, 0.9985, 0.5289], ["O", 0.0946, 0.5502, 0.7561], ["O", 0.844, 0.0468, 0.6888], ["O", 0.9058, 0.4216, 0.0734], ["O", 0.1149, 0.5783, 0.5097], ["O", 0.0952, 0.7524, 0.1736], ["N", 0.4646, 0.6057, 0.0101], ["O", 0.2224, 0.2554, 0.1065], ["O", 0.0067, 0.3448, 0.7676], ["Si", 0.1293, 0.6087, 0.8686], ["Si", 0.8088, 0.8007, 0.8326], ["O", 0.8779, 0.1256, 0.2943], ["N", 0.5822, 0.2431, 0.5983], ["Si", 0.2306, 0.7575, 0.1828], ["N", 0.2939, 0.6827, 0.2821], ["Si", 0.5233, 0.0596, 0.0304], ["O", 0.9703, 0.1935, 0.4664], ["Si", 0.6995, 0.9487, 0.457], ["Si", 0.0704, 0.263, 0.4104], ["Si", 0.6306, 0.3479, 0.6766], ["In", 0.5554, 0.5227, 0.1229], ["N", 0.0978, 0.3893, 0.9707], ["N", 0.4358, 0.2839, 0.4186], ["O", 0.7519, 0.8434, 0.5105], ["O", 0.0305, 0.9462, 0.6228], ["O", 0.5479, 0.3887, 0.7689], ["In", 0.7198, 0.1363, 0.6303], ["Si", 0.118, 0.1884, 0.1655], ["O", 0.8986, 0.6657, 0.1431], ["Si", 0.3882, 0.9399, 0.8591], ["Si", 0.2097, 0.2756, 0.6148], ["O", 0.3035, 0.5205, 0.1284]]}, "structure_after_r2scan": {"lattice_angstrom": [[11.929, -0.071, -0.125], [-0.071, 12.316, -0.097], [-0.125, -0.097, 12.657]], "sites_fractional": [["In", 0.2888, 0.3156, 0.351], ["Si", 0.106, 0.5098, 0.385], ["O", 0.9941, 0.9839, 0.4262], ["In", 0.2945, 0.8121, 0.3934], ["N", 0.899, 0.2634, 0.9325], ["N", 0.2547, 0.9466, 0.7972], ["N", 0.8526, 0.8029, 0.9644], ["Si", 0.0488, 0.4404, 0.7031], ["Si", 0.9375, 0.9582, 0.7143], ["N", 0.1433, 0.2054, 0.905], ["Si", 0.3208, 0.5496, 0.26], ["N", 0.1416, 0.2261, 0.2971], ["In", 0.2715, 0.9858, 0.0869], ["N", 0.611, 0.3658, 0.1657], ["N", 0.6529, 0.9326, 0.3175], ["N", 0.7838, 0.22, 0.1191], ["Si", 0.0189, 0.6498, 0.1999], ["Si", 0.8114, 0.4279, 0.705], ["N", 0.3953, 0.0203, 0.9756], ["Si", 0.0339, 0.2921, 0.8933], ["O", 0.6963, 0.4472, 0.6361], ["O", 0.1529, 0.8966, 0.9801], ["O", 0.0034, 0.0085, 0.8217], ["O", 0.6243, 0.0099, 0.9561], ["O", 0.0055, 0.2293, 0.124], ["Si", 0.0276, 0.8808, 0.5025], ["O", 0.3338, 0.3391, 0.9376], ["O", 0.0184, 0.5813, 0.9527], ["In", 0.1639, 0.0846, 0.7931], ["O", 0.1367, 0.0654, 0.138], ["O", 0.2782, 0.7259, 0.0686], ["In", 0.3846, 0.337, 0.7891], ["Si", 0.215, 0.2981, 0.9852], ["O", 0.5546, 0.1814, 0.0531], ["O", 0.5204, 0.0027, 0.1501], ["Si", 0.6023, 0.9004, 0.8795], ["O", 0.1267, 0.739, 0.8463], ["N", 0.7122, 0.6237, 0.0035], ["Si", 0.7828, 0.1178, 0.2072], ["Si", 0.024, 0.4815, 0.0394], ["O", 0.2444, 0.5774, 0.926], ["O", 0.4979, 0.9422, 0.8001], ["O", 0.9256, 0.4604, 0.6459], ["Si", 0.5707, 0.0316, 0.266], ["O", 0.7909, 0.6695, 0.8016], ["Si", 0.4656, 0.0145, 0.4697], ["O", 0.4096, 0.8985, 0.4747], ["Si", 0.4512, 0.2379, 0.5484], ["O", 0.7098, 0.8815, 0.8049], ["O", 0.2764, 0.8837, 0.2165], ["N", 0.3516, 0.2928, 0.6335], ["N", 0.0343, 0.6188, 0.3291], ["O", 0.0349, 0.3955, 0.4003], ["Si", 0.9151, 0.0867, 0.4118], ["O", 0.4508, 0.4996, 0.2708], ["In", 0.5474, 0.3525, 0.3128], ["O", 0.4719, 0.0576, 0.3471], ["O", 0.1857, 0.2665, 0.4842], ["O", 0.0716, 0.5409, 0.1449], ["Si", 0.8177, 0.7568, 0.4228], ["In", 0.9853, 0.9064, 0.9572], ["Si", 0.7547, 0.8819, 0.2335], ["O", 0.7585, 0.6497, 0.3908], ["Si", 0.7308, 0.5772, 0.8732], ["N", 0.5669, 0.7976, 0.9488], ["Si", 0.7988, 0.7208, 0.0648], ["Si", 0.324, 0.6088, 0.03], ["O", 0.7877, 0.9918, 0.1642], ["O", 0.1513, 0.3943, 0.6371], ["O", 0.1508, 0.1767, 0.6637], ["O", 0.6854, 0.3217, 0.9618], ["N", 0.8003, 0.4619, 0.8382], ["O", 0.5967, 0.5877, 0.8454], ["O", 0.9079, 0.8382, 0.7587], ["N", 0.1411, 0.8082, 0.4615], ["O", 0.8472, 0.8394, 0.3162], ["N", 0.2335, 0.4754, 0.3351], ["O", 0.7907, 0.0617, 0.4649], ["N", 0.9443, 0.7641, 0.4911], ["O", 0.7218, 0.7913, 0.1455], ["O", 0.342, 0.8089, 0.8981], ["Si", 0.5712, 0.6674, 0.9507], ["N", 0.761, 0.2885, 0.7398], ["Si", 0.2118, 0.8397, 0.8738], ["Si", 0.7849, 0.3264, 0.8751], ["Si", 0.0565, 0.6924, 0.4467], ["O", 0.6574, 0.1373, 0.2603], ["O", 0.4095, 0.1104, 0.5367], ["Si", 0.8994, 0.2837, 0.0685], ["Si", 0.6546, 0.2699, 0.0769], ["O", 0.5984, 0.0089, 0.5149], ["O", 0.0977, 0.5462, 0.7645], ["O", 0.8366, 0.0349, 0.6806], ["O", 0.9078, 0.418, 0.0762], ["O", 0.1114, 0.5811, 0.4991], ["O", 0.1003, 0.7544, 0.1777], ["N", 0.4647, 0.603, 0.0149], ["O", 0.2317, 0.2564, 0.1071], ["O", 0.0118, 0.3419, 0.7782], ["Si", 0.1222, 0.6094, 0.8749], ["Si", 0.8078, 0.7956, 0.8323], ["O", 0.8849, 0.1233, 0.2927], ["N", 0.5863, 0.2414, 0.6016], ["Si", 0.2379, 0.7598, 0.185], ["N", 0.3027, 0.6852, 0.2798], ["Si", 0.5244, 0.0532, 0.03], ["O", 0.9742, 0.197, 0.4596], ["Si", 0.6993, 0.9542, 0.4459], ["Si", 0.0722, 0.2688, 0.4042], ["Si", 0.6303, 0.3407, 0.6876], ["In", 0.5358, 0.5032, 0.1189], ["N", 0.1018, 0.3855, 0.9792], ["N", 0.446, 0.2979, 0.4253], ["O", 0.7465, 0.8478, 0.4968], ["O", 0.0272, 0.9384, 0.6211], ["O", 0.5468, 0.3715, 0.779], ["In", 0.7199, 0.1336, 0.6272], ["Si", 0.1278, 0.1917, 0.1688], ["O", 0.9005, 0.673, 0.1388], ["Si", 0.3823, 0.9349, 0.8637], ["Si", 0.2094, 0.2773, 0.6116], ["O", 0.3022, 0.5267, 0.1291]]}, "run_times": ["r²SCAN and HSE06 on the channel's crystal in our DFT code (4 atoms): 11 s on 16 vCPUs (Intel Xeon).", "melt, quench and vibrations of the glass with PET-MAD, 6 runs (122 atoms): 2,942 to 3,242 s each on 4 vCPUs (AMD EPYC).", "r²SCAN relaxation of the glass in our DFT code, 5 runs (122 atoms): 268 to 362 s each on 16 vCPUs (Intel Xeon).", "levels of the glass in our DFT code, once with HSE06 and twice with dielectric-dependent PBE0, 5 runs (122 atoms): 294 to 440 s each on 16 vCPUs (Intel Xeon).", "r²SCAN relaxation of the glass in our DFT code, with no result: 646 s on 16 vCPUs (Intel Xeon).", "melt and quench of the insulator on the channel with PET-MAD, 10 runs (308 atoms): 714 to 1,751 s each on 16 vCPUs (AMD EPYC, Intel Xeon).", "r²SCAN relaxation of the stack in our DFT code, 10 runs (398 atoms): 426 to 1,520 s each on 16 vCPUs (Intel Xeon)."]}